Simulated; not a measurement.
{"material": "amorphous Hf₀.₇Ga₀.₃O₁.₈₅ on Ga₂AsP", "family": "amorphous insulators on silicon, germanium and other cubic channels", "design": {"channel": "Ga2AsP", "host": "Hf", "guest": "Ga", "share": 0.3, "nitrogen": 0}, "what": "one periodic stack of amorphous Hf₀.₇Ga₀.₃O₁.₈₅ and Ga₂AsP(001), with two interfaces", "formula": "Ga62Hf32As20O97P20", "method": "A stack is periodic, with two abrupt interfaces on Ga₂AsP(001), and has no native oxide, interlayer, hydrogen or fixed charge. Both of the channel's faces end in Ga. The insulator has just enough extra anions to take the electrons of the faces' cut bonds. The channel is an unstrained, ordered cell of eight atoms, and not a random alloy. The insulator was melted and quenched between the faces by the learned potential PET-MAD, with every mass set to 25 u, under restraints that keep the channel whole, its back bonds free of anions, the anions apart and the film unpolarised. Then r²SCAN relaxed it for up to about eight steps at one k-point, with the channel's inner planes held, and lined up the two sides by the potentials at their atoms. The insulator's edges are medians over 6 cells of the glass alone, which PET-MAD quenched and r²SCAN relaxed. They are from PBE0 with 1/ε∞ of exact exchange, in one snapshot of PET-MAD's zero-point and 300 K vibrations. The channel's edges are HSE06's at r²SCAN's lattice, with the valence edge raised as spin–orbit coupling raises r²SCAN's. The code is our DFT code, but for the channel's lattice and spin–orbit shift and the glass's ε∞, which are VASP's.", "check_against_measurements": {"summary": "This method failed its check, against internal photoemission from one group on 12 channels and photoemission from seven groups on silicon. Between channels, a change in the insulator's conduction edge over the channel's valence edge was 0.68 eV off (root mean square), where 0.5 was allowed and predicting no change gives 0.70. A change of insulator was 0.69 eV off for electrons, against 0.64, and 0.87 for holes, against 0.92. Without silica, both were about twice as far off as predicting no change. Against internal photoemission, the conduction edges of insulators other than silica lay 0.5 eV too low on silicon, on average, and 0.5 eV too high on germanium. Barriers for holes were 0.7 eV too high on average, and Al₂O₃'s and HfO₂'s on silicon 0.9 to 2.3 eV too high. Nine of the alloy channels weren't compared, SiGe among them. The channel's gap, which the barrier for electrons subtracts, is unchecked, as are the density, the permittivity and the bonds.", "properties": {}}, "caveats": ["The potential feels no long-range field, and it sets where the ions near the interface end up, and so the interface's dipole. Melting eight pairs again in r²SCAN moved their mean barriers by up to 0.7 eV, and the standard errors leave that out.", "A stack has a gap if r²SCAN gives it over 0.3 eV at its one k-point. The others are averaged in, and the mean is unsound if they are the majority.", "By our own rule, a cell is partly crystallised if its cations' strongest Bragg peak is over half a perfect crystal's. Glassy ones have 0.15 to 0.4 of it, and some lie between.", "The hybrid's gaps of these glasses can miss those of real films by about 2 eV either way. Silica's is 9.9 eV against a measured 8.9 (Afanas'ev and Stesmans, 2000)."], "this_stack": {"electron_barrier_ev": 1.086, "hole_barrier_ev": 3.067, "r2scan_gap_at_one_k_point_ev": 1.995}, "mean_of_all_stacks": {"electron_barrier_ev": 1.272, "hole_barrier_ev": 2.881, "percent_with_a_gap": 100.0}, "partly_crystallised": false, "strongest_bragg_peak_of_the_cations": 0.2, "mean_atom_of_the_channel_faces": {"bonds_to_insulator_anions": 2.062, "bonds_to_insulator_cations": 0.062, "bonds_along_the_face": 0.0, "share_with_under_four_bonds": 0.062}, "largest_force_left_ev_angstrom": 0.077, "quench_ps": 13.8, "structure_from_learned_potential": {"lattice_angstrom": [[11.115, 0.0, 0.0], [0.0, 11.115, 0.0], [0.0, 0.0, 31.919]], "sites_fractional": [["Ga", 0.0333, 0.0007, 0.4363], ["Ga", 0.2268, 0.2298, 0.4407], ["Ga", 0.0097, 0.5161, 0.4357], ["Ga", 0.292, 0.7874, 0.4435], ["Ga", 0.5051, 0.0065, 0.4251], ["Ga", 0.7274, 0.2252, 0.4281], ["Ga", 0.5327, 0.4937, 0.4377], ["Ga", 0.6979, 0.7413, 0.4377], ["P", 0.1232, 0.3747, 0.3965], ["As", 0.3669, 0.1367, 0.3908], ["P", 0.1475, 0.8756, 0.3931], ["As", 0.379, 0.6203, 0.3994], ["P", 0.6335, 0.3748, 0.3878], ["As", 0.8843, 0.1158, 0.3935], ["P", 0.6225, 0.874, 0.3862], ["As", 0.8697, 0.6394, 0.3972], ["Ga", 0.0025, 0.2505, 0.3495], ["Ga", 0.248, 0.0033, 0.3472], ["Ga", 0.0107, 0.7544, 0.3511], ["Ga", 0.2487, 0.5046, 0.3515], ["Ga", 0.5051, 0.2544, 0.3474], ["Ga", 0.751, 0.0007, 0.3475], ["Ga", 0.4967, 0.7419, 0.3486], ["Ga", 0.7539, 0.5067, 0.3485], ["P", 0.125, 0.125, 0.3047], ["As", 0.375, 0.375, 0.3047], ["P", 0.125, 0.625, 0.3047], ["As", 0.375, 0.875, 0.3047], ["P", 0.625, 0.125, 0.3047], ["As", 0.875, 0.375, 0.3047], ["P", 0.625, 0.625, 0.3047], ["As", 0.875, 0.875, 0.3047], ["Ga", 0.0044, 0.0, 0.2612], ["Ga", 0.2456, 0.25, 0.2612], ["Ga", 0.0044, 0.5, 0.2612], ["Ga", 0.2456, 0.75, 0.2612], ["Ga", 0.5044, 0.0, 0.2612], ["Ga", 0.7456, 0.25, 0.2612], ["Ga", 0.5044, 0.5, 0.2612], ["Ga", 0.7456, 0.75, 0.2612], ["P", 0.125, 0.375, 0.2176], ["As", 0.375, 0.125, 0.2176], ["P", 0.125, 0.875, 0.2176], ["As", 0.375, 0.625, 0.2176], ["P", 0.625, 0.375, 0.2176], ["As", 0.875, 0.125, 0.2176], ["P", 0.625, 0.875, 0.2176], ["As", 0.875, 0.625, 0.2176], ["Ga", 0.0044, 0.25, 0.1741], ["Ga", 0.2456, 0.0, 0.1741], ["Ga", 0.0044, 0.75, 0.1741], ["Ga", 0.2456, 0.5, 0.1741], ["Ga", 0.5044, 0.25, 0.1741], ["Ga", 0.7456, 0.0, 0.1741], ["Ga", 0.5044, 0.75, 0.1741], ["Ga", 0.7456, 0.5, 0.1741], ["P", 0.125, 0.125, 0.1306], ["As", 0.375, 0.375, 0.1306], ["P", 0.125, 0.625, 0.1306], ["As", 0.375, 0.875, 0.1306], ["P", 0.625, 0.125, 0.1306], ["As", 0.875, 0.375, 0.1306], ["P", 0.625, 0.625, 0.1306], ["As", 0.875, 0.875, 0.1306], ["Ga", 0.9972, 0.0067, 0.0875], ["Ga", 0.2504, 0.244, 0.0847], ["Ga", 0.0035, 0.5, 0.0861], ["Ga", 0.2428, 0.7547, 0.0875], ["Ga", 0.4994, 0.0023, 0.0857], ["Ga", 0.7468, 0.252, 0.0855], ["Ga", 0.5077, 0.4972, 0.0877], ["Ga", 0.7524, 0.7469, 0.0867], ["P", 0.1268, 0.3752, 0.0425], ["As", 0.3731, 0.1175, 0.0379], ["P", 0.1173, 0.883, 0.0473], ["As", 0.3746, 0.6227, 0.0464], ["P", 0.6272, 0.3778, 0.0424], ["As", 0.8746, 0.1299, 0.0384], ["P", 0.6317, 0.8782, 0.0443], ["As", 0.8783, 0.6237, 0.0414], ["Ga", 0.0276, 0.241, 0.9969], ["Ga", 0.2159, 0.0056, 0.997], ["Ga", 0.0222, 0.7452, 0.0023], ["Ga", 0.2588, 0.4877, 0.0005], ["Ga", 0.505, 0.2572, 0.9981], ["Ga", 0.7211, 0.02, 0.9982], ["Ga", 0.5257, 0.732, 0.0086], ["Ga", 0.7404, 0.5088, 0.9975], ["O", 0.5217, 0.0615, 0.5263], ["Ga", 0.1742, 0.9304, 0.8992], ["O", 0.177, 0.9183, 0.8376], ["O", 0.5499, 0.2996, 0.9342], ["Ga", 0.3711, 0.3907, 0.5181], ["O", 0.2053, 0.8831, 0.9566], ["Hf", 0.9039, 0.111, 0.8465], ["O", 0.9298, 0.3207, 0.6145], ["O", 0.4542, 0.3758, 0.8568], ["Hf", 0.8019, 0.2212, 0.64], ["O", 0.1671, 0.7115, 0.8009], ["Hf", 0.6337, 0.4139, 0.585], ["O", 0.2445, 0.5093, 0.6305], ["O", 0.1279, 0.8222, 0.6725], ["O", 0.1282, 0.112, 0.4643], ["O", 0.7511, 0.5297, 0.6242], ["Ga", 0.2617, 0.8749, 0.5714], ["O", 0.3768, 0.8813, 0.7074], ["O", 0.6088, 0.9661, 0.7914], ["Hf", 0.2449, 0.2183, 0.7059], ["O", 0.2518, 0.7706, 0.8883], ["Hf", 0.2419, 0.5638, 0.7779], ["O", 0.394, 0.6498, 0.8114], ["O", 0.1419, 0.8939, 0.7494], ["O", 0.6235, 0.843, 0.5692], ["Ga", 0.9178, 0.1627, 0.7444], ["Ga", 0.24, 0.7899, 0.7149], ["Hf", 0.0313, 0.7091, 0.6316], ["O", 0.8004, 0.4578, 0.9492], ["Hf", 0.0212, 0.8314, 0.8037], ["O", 0.4023, 0.1121, 0.6938], ["O", 0.133, 0.1315, 0.9721], ["Hf", 0.868, 0.8836, 0.9104], ["Hf", 0.144, 0.1922, 0.9056], ["O", 0.7064, 0.2435, 0.5586], ["Hf", 0.5032, 0.3595, 0.744], ["O", 0.2821, 0.6292, 0.7193], ["O", 0.0347, 0.5413, 0.5796], ["O", 0.603, 0.1247, 0.4509], ["O", 0.0823, 0.4995, 0.7561], ["O", 0.6051, 0.1266, 0.9786], ["Hf", 0.3329, 0.8115, 0.8314], ["Hf", 0.1455, 0.1712, 0.5327], ["O", 0.5932, 0.4892, 0.7155], ["O", 0.4765, 0.5794, 0.8981], ["O", 0.553, 0.186, 0.7599], ["O", 0.2057, 0.1639, 0.8395], ["O", 0.3667, 0.3742, 0.7007], ["Hf", 0.7281, 0.5674, 0.7617], ["O", 0.9156, 0.0138, 0.7148], ["O", 0.8865, 0.817, 0.6608], ["Hf", 0.7954, 0.8675, 0.713], ["Hf", 0.4937, 0.0049, 0.7389], ["Ga", 0.8401, 0.9045, 0.5046], ["O", 0.209, 0.7489, 0.49], ["O", 0.2662, 0.3196, 0.8959], ["O", 0.8714, 0.5455, 0.8028], ["O", 0.2692, 0.2696, 0.4961], ["O", 0.5488, 0.5754, 0.5782], ["Hf", 0.8192, 0.6094, 0.8604], ["Ga", 0.8865, 0.3647, 0.9152], ["O", 0.0161, 0.2967, 0.9416], ["Hf", 0.1047, 0.4014, 0.6169], ["O", 0.017, 0.5527, 0.6625], ["Hf", 0.4083, 0.4109, 0.9208], ["O", 0.2622, 0.0641, 0.9085], ["O", 0.9293, 0.772, 0.8565], ["O", 0.9382, 0.4785, 0.875], ["O", 0.788, 0.4568, 0.5466], ["Ga", 0.0746, 0.9776, 0.7015], ["O", 0.6799, 0.5117, 0.8698], ["O", 0.1797, 0.2841, 0.5794], ["O", 0.7168, 0.753, 0.8963], ["O", 0.8483, 0.9528, 0.5559], ["O", 0.8254, 0.5135, 0.7139], ["O", 0.6135, 0.6198, 0.4602], ["O", 0.0053, 0.0199, 0.8044], ["Hf", 0.5849, 0.2225, 0.5103], ["O", 0.7462, 0.2845, 0.4817], ["O", 0.631, 0.6283, 0.9778], ["O", 0.8858, 0.8103, 0.7647], ["O", 0.0375, 0.545, 0.489], ["O", 0.8038, 0.1521, 0.7941], ["O", 0.6735, 0.6842, 0.8137], ["O", 0.3836, 0.4347, 0.7832], ["Hf", 0.9785, 0.4242, 0.7095], ["O", 0.9448, 0.8031, 0.9558], ["Ga", 0.5839, 0.6813, 0.9246], ["O", 0.3661, 0.884, 0.6188], ["O", 0.4766, 0.6178, 0.6564], ["O", 0.6941, 0.8495, 0.4847], ["Hf", 0.2846, 0.717, 0.9463], ["O", 0.4263, 0.8909, 0.4608], ["O", 0.3598, 0.9555, 0.7881], ["O", 0.1512, 0.7509, 0.5815], ["O", 0.9604, 0.3138, 0.7672], ["O", 0.1833, 0.4394, 0.8252], ["O", 0.2884, 0.5345, 0.9442], ["O", 0.9491, 0.8909, 0.466], ["Ga", 0.6421, 0.1293, 0.8056], ["O", 0.1219, 0.3292, 0.6793], ["Hf", 0.5025, 0.732, 0.6009], ["O", 0.4016, 0.7993, 0.5478], ["O", 0.4895, 0.3737, 0.4759], ["Hf", 0.6493, 0.1596, 0.9146], ["O", 0.3784, 0.3645, 0.9826], ["O", 0.8047, 0.2249, 0.8948], ["O", 0.8719, 0.2573, 0.6972], ["O", 0.3029, 0.2131, 0.7686], ["Hf", 0.6582, 0.6048, 0.6706], ["O", 0.6516, 0.3161, 0.6369], ["O", 0.1553, 0.6571, 0.9871], ["Ga", 0.3346, 0.9825, 0.6618], ["O", 0.1887, 0.0634, 0.669], ["O", 0.7791, 0.9738, 0.8582], ["O", 0.6955, 0.709, 0.7225], ["O", 0.6409, 0.9589, 0.7103], ["O", 0.9786, 0.2226, 0.5257], ["O", 0.1999, 0.0143, 0.5535], ["O", 0.4905, 0.3301, 0.5535], ["Hf", 0.151, 0.6252, 0.5288], ["Hf", 0.5305, 0.8913, 0.5167], ["Hf", 0.7769, 0.8787, 0.6067], ["Hf", 0.0034, 0.4142, 0.8159], ["Hf", 0.3064, 0.3094, 0.828], ["O", 0.5815, 0.1384, 0.8582], ["O", 0.8879, 0.7228, 0.5897], ["O", 0.7531, 0.9965, 0.9407], ["Hf", 0.6511, 0.8532, 0.837], ["O", 0.4607, 0.7687, 0.9549], ["O", 0.1057, 0.1321, 0.7392], ["O", 0.0063, 0.0104, 0.895], ["O", 0.6483, 0.7667, 0.6402], ["O", 0.4916, 0.8388, 0.86], ["O", 0.0072, 0.259, 0.8541], ["O", 0.7813, 0.0428, 0.6325], ["Ga", 0.8429, 0.3028, 0.5301], ["Hf", 0.1981, 0.0541, 0.7906], ["Ga", 0.3451, 0.5267, 0.6732], ["O", 0.2867, 0.5207, 0.53], ["Hf", 0.5278, 0.5298, 0.8363], ["Ga", 0.8666, 0.5573, 0.5827], ["O", 0.6203, 0.4407, 0.7899]]}, "structure_after_r2scan": {"lattice_angstrom": [[11.115, 0.0, 0.0], [0.0, 11.115, 0.0], [0.0, 0.0, 31.919]], "sites_fractional": [["Ga", 0.0309, 0.0005, 0.4359], ["Ga", 0.2249, 0.2295, 0.4405], ["Ga", 0.0072, 0.514, 0.4352], ["Ga", 0.2897, 0.7867, 0.4432], ["Ga", 0.5032, 0.0049, 0.4249], ["Ga", 0.7254, 0.2238, 0.4278], ["Ga", 0.5311, 0.4924, 0.4373], ["Ga", 0.6967, 0.7396, 0.4372], ["P", 0.1224, 0.3743, 0.3963], ["As", 0.3654, 0.136, 0.3911], ["P", 0.1462, 0.875, 0.3931], ["As", 0.3777, 0.6197, 0.3994], ["P", 0.6325, 0.3739, 0.3877], ["As", 0.8831, 0.1158, 0.3934], ["P", 0.6219, 0.8733, 0.3861], ["As", 0.8682, 0.6385, 0.3972], ["Ga", 0.0024, 0.25, 0.3494], ["Ga", 0.2471, 0.0028, 0.3471], ["Ga", 0.0099, 0.7535, 0.3509], ["Ga", 0.2478, 0.5039, 0.3512], ["Ga", 0.5041, 0.253, 0.3474], ["Ga", 0.75, 0.0004, 0.3474], ["Ga", 0.4963, 0.7412, 0.3486], ["Ga", 0.7529, 0.506, 0.3484], ["P", 0.125, 0.125, 0.3047], ["As", 0.375, 0.375, 0.3047], ["P", 0.125, 0.625, 0.3047], ["As", 0.375, 0.875, 0.3047], ["P", 0.625, 0.125, 0.3047], ["As", 0.875, 0.375, 0.3047], ["P", 0.625, 0.625, 0.3047], ["As", 0.875, 0.875, 0.3047], ["Ga", 0.0044, 0.0, 0.2612], ["Ga", 0.2456, 0.25, 0.2612], ["Ga", 0.0044, 0.5, 0.2612], ["Ga", 0.2456, 0.75, 0.2612], ["Ga", 0.5044, 0.0, 0.2612], ["Ga", 0.7456, 0.25, 0.2612], ["Ga", 0.5044, 0.5, 0.2612], ["Ga", 0.7456, 0.75, 0.2612], ["P", 0.125, 0.375, 0.2176], ["As", 0.375, 0.125, 0.2176], ["P", 0.125, 0.875, 0.2176], ["As", 0.375, 0.625, 0.2176], ["P", 0.625, 0.375, 0.2176], ["As", 0.875, 0.125, 0.2176], ["P", 0.625, 0.875, 0.2176], ["As", 0.875, 0.625, 0.2176], ["Ga", 0.0044, 0.25, 0.1741], ["Ga", 0.2456, 0.0, 0.1741], ["Ga", 0.0044, 0.75, 0.1741], ["Ga", 0.2456, 0.5, 0.1741], ["Ga", 0.5044, 0.25, 0.1741], ["Ga", 0.7456, 0.0, 0.1741], ["Ga", 0.5044, 0.75, 0.1741], ["Ga", 0.7456, 0.5, 0.1741], ["P", 0.125, 0.125, 0.1306], ["As", 0.375, 0.375, 0.1306], ["P", 0.125, 0.625, 0.1306], ["As", 0.375, 0.875, 0.1306], ["P", 0.625, 0.125, 0.1306], ["As", 0.875, 0.375, 0.1306], ["P", 0.625, 0.625, 0.1306], ["As", 0.875, 0.875, 0.1306], ["Ga", 0.9977, 0.0066, 0.0875], ["Ga", 0.2496, 0.2437, 0.0848], ["Ga", 0.0036, 0.5, 0.0864], ["Ga", 0.2426, 0.7539, 0.0877], ["Ga", 0.4997, 0.0025, 0.0859], ["Ga", 0.7467, 0.2511, 0.0855], ["Ga", 0.5079, 0.4972, 0.0877], ["Ga", 0.7518, 0.7466, 0.0869], ["P", 0.1259, 0.3744, 0.0426], ["As", 0.372, 0.1166, 0.0379], ["P", 0.1173, 0.8814, 0.0472], ["As", 0.373, 0.6216, 0.0462], ["P", 0.6264, 0.3765, 0.0424], ["As", 0.8745, 0.1287, 0.0381], ["P", 0.6308, 0.8773, 0.0445], ["As", 0.8775, 0.6228, 0.0415], ["Ga", 0.0269, 0.24, 0.997], ["Ga", 0.2149, 0.0042, 0.9969], ["Ga", 0.0213, 0.7439, 0.0023], ["Ga", 0.2569, 0.4874, 0.0003], ["Ga", 0.5038, 0.2564, 0.9979], ["Ga", 0.7202, 0.0181, 0.9985], ["Ga", 0.5237, 0.732, 0.0089], ["Ga", 0.7392, 0.5074, 0.9979], ["O", 0.5196, 0.0592, 0.5259], ["Ga", 0.1717, 0.9274, 0.8993], ["O", 0.1732, 0.9151, 0.8375], ["O", 0.5457, 0.2951, 0.9339], ["Ga", 0.3688, 0.3892, 0.5177], ["O", 0.2021, 0.8809, 0.9566], ["Hf", 0.8997, 0.1078, 0.8467], ["O", 0.9271, 0.3169, 0.6155], ["O", 0.4502, 0.3742, 0.8564], ["Hf", 0.7977, 0.2173, 0.6399], ["O", 0.1632, 0.7081, 0.8008], ["Hf", 0.6307, 0.4108, 0.5848], ["O", 0.239, 0.5069, 0.6305], ["O", 0.1228, 0.8181, 0.6725], ["O", 0.126, 0.1116, 0.4641], ["O", 0.7481, 0.528, 0.6242], ["Ga", 0.258, 0.8718, 0.5705], ["O", 0.3726, 0.8786, 0.7072], ["O", 0.604, 0.9624, 0.7916], ["Hf", 0.2418, 0.2147, 0.7056], ["O", 0.2495, 0.7675, 0.8882], ["Hf", 0.2383, 0.5603, 0.7778], ["O", 0.3897, 0.6455, 0.8115], ["O", 0.1384, 0.8899, 0.7493], ["O", 0.6197, 0.8404, 0.5688], ["Ga", 0.914, 0.1589, 0.7443], ["Ga", 0.2361, 0.7865, 0.7145], ["Hf", 0.0281, 0.7046, 0.6314], ["O", 0.7972, 0.4578, 0.9488], ["Hf", 0.0174, 0.8285, 0.8035], ["O", 0.3997, 0.1096, 0.6936], ["O", 0.1327, 0.131, 0.9722], ["Hf", 0.8655, 0.8805, 0.9105], ["Hf", 0.1405, 0.1891, 0.9056], ["O", 0.7031, 0.2411, 0.5587], ["Hf", 0.5002, 0.358, 0.7436], ["O", 0.2782, 0.6257, 0.7193], ["O", 0.0309, 0.5386, 0.5799], ["O", 0.6021, 0.1228, 0.4506], ["O", 0.0779, 0.4966, 0.756], ["O", 0.6058, 0.126, 0.9791], ["Hf", 0.3292, 0.8073, 0.8314], ["Hf", 0.1425, 0.1687, 0.5318], ["O", 0.5883, 0.489, 0.7153], ["O", 0.4773, 0.5757, 0.8982], ["O", 0.5488, 0.1837, 0.76], ["O", 0.2009, 0.1616, 0.8392], ["O", 0.3634, 0.3717, 0.7002], ["Hf", 0.7247, 0.5649, 0.7614], ["O", 0.9128, 0.0102, 0.7148], ["O", 0.8828, 0.8132, 0.6605], ["Hf", 0.7922, 0.8644, 0.7124], ["Hf", 0.4893, 0.0018, 0.739], ["Ga", 0.8359, 0.9042, 0.5041], ["O", 0.2067, 0.7472, 0.4899], ["O", 0.2634, 0.3158, 0.8958], ["O", 0.8673, 0.5414, 0.8026], ["O", 0.2666, 0.2682, 0.4962], ["O", 0.5458, 0.5732, 0.5786], ["Hf", 0.8165, 0.6056, 0.8602], ["Ga", 0.8831, 0.3625, 0.9154], ["O", 0.013, 0.2941, 0.9415], ["Hf", 0.1011, 0.3966, 0.6163], ["O", 0.0125, 0.5493, 0.6626], ["Hf", 0.4049, 0.4078, 0.9206], ["O", 0.2597, 0.0613, 0.9081], ["O", 0.9254, 0.7694, 0.856], ["O", 0.9349, 0.4749, 0.8748], ["O", 0.7847, 0.454, 0.5466], ["Ga", 0.0717, 0.9744, 0.7015], ["O", 0.6783, 0.507, 0.8687], ["O", 0.1773, 0.2805, 0.5791], ["O", 0.7136, 0.7495, 0.8964], ["O", 0.8445, 0.9499, 0.5558], ["O", 0.8227, 0.5077, 0.7145], ["O", 0.6128, 0.618, 0.4598], ["O", 0.0015, 0.0169, 0.8045], ["Hf", 0.5818, 0.2205, 0.5096], ["O", 0.7431, 0.2823, 0.4815], ["O", 0.6296, 0.628, 0.9788], ["O", 0.8814, 0.8087, 0.7646], ["O", 0.0341, 0.5433, 0.4887], ["O", 0.7999, 0.148, 0.7941], ["O", 0.6704, 0.6819, 0.8132], ["O", 0.3791, 0.4306, 0.7826], ["Hf", 0.9758, 0.4205, 0.7092], ["O", 0.9432, 0.8008, 0.9555], ["Ga", 0.5822, 0.6781, 0.9255], ["O", 0.3613, 0.8804, 0.6186], ["O", 0.4707, 0.6174, 0.6563], ["O", 0.6903, 0.8482, 0.4845], ["Hf", 0.2823, 0.715, 0.9465], ["O", 0.4241, 0.8892, 0.4607], ["O", 0.3559, 0.9515, 0.788], ["O", 0.1482, 0.7478, 0.5815], ["O", 0.9592, 0.3084, 0.7672], ["O", 0.1793, 0.4356, 0.8248], ["O", 0.2867, 0.5332, 0.9434], ["O", 0.9464, 0.8919, 0.4661], ["Ga", 0.6379, 0.1258, 0.8054], ["O", 0.1183, 0.3248, 0.6788], ["Hf", 0.4981, 0.7302, 0.6002], ["O", 0.3981, 0.7968, 0.5472], ["O", 0.4866, 0.3718, 0.4754], ["Hf", 0.6465, 0.1556, 0.9148], ["O", 0.3772, 0.3648, 0.9826], ["O", 0.8011, 0.2227, 0.8954], ["O", 0.8673, 0.2531, 0.6973], ["O", 0.2986, 0.2091, 0.7683], ["Hf", 0.6527, 0.6036, 0.67], ["O", 0.6489, 0.3142, 0.6371], ["O", 0.1533, 0.6542, 0.9869], ["Ga", 0.3325, 0.9803, 0.6614], ["O", 0.1859, 0.0595, 0.669], ["O", 0.7755, 0.9708, 0.8582], ["O", 0.6947, 0.7056, 0.7216], ["O", 0.6366, 0.9554, 0.7109], ["O", 0.9753, 0.2201, 0.5259], ["O", 0.1965, 0.012, 0.5532], ["O", 0.4878, 0.3283, 0.5532], ["Hf", 0.1477, 0.6235, 0.5282], ["Hf", 0.5273, 0.8893, 0.516], ["Hf", 0.7725, 0.8754, 0.6061], ["Hf", 0.9997, 0.4104, 0.8157], ["Hf", 0.3028, 0.3064, 0.8279], ["O", 0.5795, 0.1342, 0.8583], ["O", 0.8842, 0.72, 0.5895], ["O", 0.7509, 0.9933, 0.9407], ["Hf", 0.6479, 0.8499, 0.8373], ["O", 0.4583, 0.7668, 0.955], ["O", 0.1029, 0.1277, 0.739], ["O", 0.0032, 0.0081, 0.8947], ["O", 0.6432, 0.7652, 0.64], ["O", 0.488, 0.8353, 0.8594], ["O", 0.0025, 0.256, 0.8539], ["O", 0.7773, 0.0387, 0.633], ["Ga", 0.8392, 0.3003, 0.5297], ["Hf", 0.1947, 0.0509, 0.7909], ["Ga", 0.341, 0.5241, 0.6728], ["O", 0.2827, 0.5186, 0.5297], ["Hf", 0.5254, 0.5268, 0.8363], ["Ga", 0.8627, 0.5553, 0.5824], ["O", 0.616, 0.4379, 0.7895]]}, "definitions": "The barrier for holes is the channel's valence edge less the insulator's, and that for electrons is the insulator's conduction edge less the channel's. By our own rule, the glass's valence edge passes over one filled level for every 20 anions, which in oxides usually puts it 0.2 to 0.7 eV under the highest, and with nitrogen can put it further. Its conduction edge passes over up to as many empty levels that are spread over fewer than ten atoms.", "run_times": ["r²SCAN and HSE06 on the channel's crystal in our DFT code (8 atoms): 49 s on 16 vCPUs (AMD EPYC).", "melt, quench and vibrations of the glass with PET-MAD, 6 runs (114 atoms): 1,248 to 3,515 s each on 4 vCPUs (AMD EPYC, Intel Xeon).", "r²SCAN relaxation of the glass in our DFT code, 6 runs (114 atoms): 141 to 385 s each on 16 vCPUs (AMD EPYC).", "levels of the glass in our DFT code, once with HSE06 and twice with dielectric-dependent PBE0, 6 runs (114 atoms): 635 to 1,113 s each on 16 vCPUs (AMD EPYC, Intel Xeon).", "melt and quench of the insulator on the channel with PET-MAD, 10 runs (231 atoms): 553 to 1,708 s each on 16 vCPUs (AMD EPYC, Intel Xeon).", "r²SCAN relaxation of the stack in our DFT code, 10 runs (231 atoms): 288 to 601 s each on 16 vCPUs (AMD EPYC, Intel Xeon)."]}